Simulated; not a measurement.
{"material": "amorphous Hf₂Ta₂O₉ on 4H-SiC", "family": "amorphous insulators on GaN and silicon carbide", "design": {"channel": "4H-SiC", "host": "Hf", "guest": "Ta", "share": 0.5, "nitrogen": 0}, "what": "one periodic stack of amorphous Hf₂Ta₂O₉ and 4H-SiC(0001), with two interfaces", "formula": "Hf14Ta14C120H24O75Si120", "method": "Quenched from the melt with the learned potential PET-MAD, and partly relaxed in r²SCAN with the channel's inner planes held. The barriers use this stack's line-up, HSE06 edges for the channel, and dielectric-dependent PBE0 edges for the vibrating glass. The channel is two mirrored halves, whose backs are capped with hydrogen and face each other across a gap.", "check_against_measurements": {"summary": "Barriers for holes were compared with 18 photoemission values from three groups, mostly of simple oxides on GaN. A change of insulator within one group's values was 0.63 eV off, against 1.03 eV for predicting no change, but among the metal oxides alone it was hardly better than predicting no change. Barriers for electrons failed the same check (1.6 eV off, no better than no change), and oxynitrides, the interface's own dipole and the other properties are unchecked.", "properties": {"barrier for holes": {"bar": "missed, with an error in a change of 0.63 eV, where 0.5 was allowed and predicting no change gives 1.03", "least_change_taken_as_resolved": "0.65 eV"}}, "failed": {"barrier for electrons": "an error in a change of 1.63 eV, against a bar of 0.50 and 1.60 for predicting no change"}}, "caveats": ["The hybrid's gaps of these glasses can miss those of real films by about 2 eV either way. Silica's is 9.9 eV against a measured 8.9 (Afanas'ev and Stesmans, 2000), and MgO's barriers on GaN are 2.3 eV for holes and 0.1 for electrons, against a measured 1.2 and 2.8 (Supardan and colleagues, 2019)."], "caution": "Some of these results are doubtful; see the notes after them.", "against_photoemission": "This very pair wasn't compared. In the check's Al₂Hf₂O₇ on 4H-SiC, the insulator's conduction edge over the channel's valence edge is 0.24 eV below one group's measured value, and the barrier for holes is 1.01 eV above one group's measured value. In the check's HfO₂ on 4H-SiC, the insulator's conduction edge over the channel's valence edge is 0.23 eV above one group's measured value, and the barrier for holes is 0.57 eV above one group's measured value. This design may miss by another amount.", "quench_ps": 13.8, "barriers_ev": {"electrons": 0.066, "holes": 2.674}, "r2scan_gap_at_one_k_point_ev": 2.172, "largest_force_left_ev_angstrom": 0.122, "structure_from_learned_potential": {"lattice_angstrom": [[9.228, 5.328, 0.0], [-9.228, 5.328, 0.0], [0.0, 0.0, 46.085]], "sites_fractional": [["Si", 0.0003, 0.4966, 0.5955], ["Si", 0.162, 0.8314, 0.5953], ["Si", 0.0016, 0.0009, 0.5948], ["Si", 0.1647, 0.3315, 0.5929], ["Si", 0.3319, 0.665, 0.5954], ["Si", 0.334, 0.1696, 0.5956], ["Si", 0.5038, 0.5053, 0.5957], ["Si", 0.6672, 0.8347, 0.5925], ["Si", 0.4951, 0.9949, 0.5953], ["Si", 0.6686, 0.3319, 0.5953], ["Si", 0.8316, 0.668, 0.5937], ["Si", 0.8342, 0.167, 0.5937], ["C", 0.1657, 0.666, 0.5818], ["C", 0.3304, 0.0001, 0.5821], ["C", 0.1672, 0.1661, 0.5806], ["C", 0.3341, 0.4999, 0.5815], ["C", 0.4975, 0.831, 0.5807], ["C", 0.5022, 0.3356, 0.5825], ["C", 0.6667, 0.667, 0.5799], ["C", 0.8358, 0.0014, 0.5808], ["C", 0.6639, 0.1634, 0.5813], ["C", 0.8345, 0.5003, 0.5819], ["C", 0.9987, 0.8338, 0.5808], ["C", 0.9996, 0.3332, 0.5798], ["Si", 0.1664, 0.6665, 0.5405], ["Si", 0.3326, 0.0, 0.5406], ["Si", 0.1667, 0.1662, 0.5399], ["Si", 0.3339, 0.5004, 0.5403], ["Si", 0.499, 0.8327, 0.54], ["Si", 0.5004, 0.3339, 0.5407], ["Si", 0.6664, 0.6663, 0.5396], ["Si", 0.8342, 0.0005, 0.5399], ["Si", 0.6658, 0.1659, 0.5403], ["Si", 0.8337, 0.5, 0.5404], ["Si", 0.9999, 0.8336, 0.54], ["Si", 0.9998, 0.3336, 0.5396], ["C", 0.1667, 0.5, 0.5265], ["C", 0.3333, 0.8333, 0.5265], ["C", 0.1667, 1.0, 0.5265], ["C", 0.3333, 0.3333, 0.5265], ["C", 0.5, 0.6667, 0.5265], ["C", 0.5, 0.1667, 0.5265], ["C", 0.6667, 0.5, 0.5265], ["C", 0.8333, 0.8333, 0.5265], ["C", 0.6667, 1.0, 0.5265], ["C", 0.8333, 0.3333, 0.5265], ["C", 0.0, 0.6667, 0.5265], ["C", 0.0, 0.1667, 0.5265], ["Si", 0.1667, 0.5, 0.4854], ["Si", 0.3333, 0.8333, 0.4854], ["Si", 0.1667, 1.0, 0.4854], ["Si", 0.3333, 0.3333, 0.4854], ["Si", 0.5, 0.6667, 0.4854], ["Si", 0.5, 0.1667, 0.4854], ["Si", 0.6667, 0.5, 0.4854], ["Si", 0.8333, 0.8333, 0.4854], ["Si", 0.6667, 1.0, 0.4854], ["Si", 0.8333, 0.3333, 0.4854], ["Si", 0.0, 0.6667, 0.4854], ["Si", 0.0, 0.1667, 0.4854], ["C", 0.1667, 0.6667, 0.4717], ["C", 0.3333, 0.0, 0.4717], ["C", 0.1667, 0.1667, 0.4717], ["C", 0.3333, 0.5, 0.4717], ["C", 0.5, 0.8333, 0.4717], ["C", 0.5, 0.3333, 0.4717], ["C", 0.6667, 0.6667, 0.4717], ["C", 0.8333, 0.0, 0.4717], ["C", 0.6667, 0.1667, 0.4717], ["C", 0.8333, 0.5, 0.4717], ["C", 0.0, 0.8333, 0.4717], ["C", 0.0, 0.3333, 0.4717], ["Si", 0.1667, 0.6667, 0.4307], ["Si", 0.3333, 0.0, 0.4307], ["Si", 0.1667, 0.1667, 0.4307], ["Si", 0.3333, 0.5, 0.4307], ["Si", 0.5, 0.8333, 0.4307], ["Si", 0.5, 0.3333, 0.4307], ["Si", 0.6667, 0.6667, 0.4307], ["Si", 0.8333, 0.0, 0.4307], ["Si", 0.6667, 0.1667, 0.4307], ["Si", 0.8333, 0.5, 0.4307], ["Si", 0.0, 0.8333, 0.4307], ["Si", 0.0, 0.3333, 0.4307], ["C", 1.0, 0.5, 0.4172], ["C", 0.1667, 0.8333, 0.4172], ["C", 0.0, 0.0, 0.4172], ["C", 0.1667, 0.3333, 0.4172], ["C", 0.3333, 0.6667, 0.4172], ["C", 0.3333, 0.1667, 0.4172], ["C", 0.5, 0.5, 0.4172], ["C", 0.6667, 0.8333, 0.4172], ["C", 0.5, 1.0, 0.4172], ["C", 0.6667, 0.3333, 0.4172], ["C", 0.8333, 0.6667, 0.4172], ["C", 0.8333, 0.1667, 0.4172], ["Si", 1.0, 0.5, 0.3761], ["Si", 0.1667, 0.8333, 0.3761], ["Si", 0.0, 0.0, 0.3761], ["Si", 0.1667, 0.3333, 0.3761], ["Si", 0.3333, 0.6667, 0.3761], ["Si", 0.3333, 0.1667, 0.3761], ["Si", 0.5, 0.5, 0.3761], ["Si", 0.6667, 0.8333, 0.3761], ["Si", 0.5, 1.0, 0.3761], ["Si", 0.6667, 0.3333, 0.3761], ["Si", 0.8333, 0.6667, 0.3761], ["Si", 0.8333, 0.1667, 0.3761], ["C", 0.1667, 0.6667, 0.3624], ["C", 0.3333, 0.0, 0.3624], ["C", 0.1667, 0.1667, 0.3624], ["C", 0.3333, 0.5, 0.3624], ["C", 0.5, 0.8333, 0.3624], ["C", 0.5, 0.3333, 0.3624], ["C", 0.6667, 0.6667, 0.3624], ["C", 0.8333, 0.0, 0.3624], ["C", 0.6667, 0.1667, 0.3624], ["C", 0.8333, 0.5, 0.3624], ["C", 0.0, 0.8333, 0.3624], ["C", 0.0, 0.3333, 0.3624], ["H", 0.1667, 0.6667, 0.3392], ["H", 0.3333, 0.0, 0.3392], ["H", 0.1667, 0.1667, 0.3392], ["H", 0.3333, 0.5, 0.3392], ["H", 0.5, 0.8333, 0.3392], ["H", 0.5, 0.3333, 0.3392], ["H", 0.6667, 0.6667, 0.3392], ["H", 0.8333, 0.0, 0.3392], ["H", 0.6667, 0.1667, 0.3392], ["H", 0.8333, 0.5, 0.3392], ["H", 0.0, 0.8333, 0.3392], ["H", 0.0, 0.3333, 0.3392], ["Si", 0.9948, 0.498, 0.9992], ["Si", 0.1641, 0.8332, 0.9997], ["Si", 0.0027, 0.0061, 0.999], ["Si", 0.169, 0.3334, 0.9989], ["Si", 0.3297, 0.6694, 1.0], ["Si", 0.33, 0.1647, 0.0011], ["Si", 0.4996, 0.5044, 0.9997], ["Si", 0.6648, 0.834, 0.9999], ["Si", 0.5001, 0.0017, 0.0009], ["Si", 0.6668, 0.3401, 0.0], ["Si", 0.833, 0.67, 0.0014], ["Si", 0.8319, 0.1672, 0.9987], ["C", 0.1624, 0.6655, 0.0133], ["C", 0.3328, 0.9993, 0.014], ["C", 0.1667, 0.1691, 0.0145], ["C", 0.3322, 0.5026, 0.0127], ["C", 0.4985, 0.8343, 0.0139], ["C", 0.4981, 0.3356, 0.013], ["C", 0.6645, 0.6686, 0.0142], ["C", 0.8327, 0.0016, 0.0126], ["C", 0.6671, 0.1704, 0.0128], ["C", 0.8327, 0.5022, 0.0145], ["C", 0.0009, 0.8381, 0.0132], ["C", 0.0, 0.3322, 0.0123], ["Si", 0.1656, 0.6663, 0.0543], ["Si", 0.3331, 0.9996, 0.0548], ["Si", 0.1663, 0.1671, 0.0548], ["Si", 0.333, 0.5003, 0.0542], ["Si", 0.4997, 0.8333, 0.0547], ["Si", 0.4998, 0.3341, 0.0544], ["Si", 0.666, 0.6669, 0.0548], ["Si", 0.8335, 0.0005, 0.0541], ["Si", 0.6671, 0.1675, 0.0543], ["Si", 0.8334, 0.5003, 0.0548], ["Si", 0.0005, 0.8346, 0.0544], ["Si", 0.0, 0.3327, 0.0539], ["C", 0.1667, 0.5, 0.0682], ["C", 0.3333, 0.8333, 0.0682], ["C", 0.1667, 1.0, 0.0682], ["C", 0.3333, 0.3333, 0.0682], ["C", 0.5, 0.6667, 0.0682], ["C", 0.5, 0.1667, 0.0682], ["C", 0.6667, 0.5, 0.0682], ["C", 0.8333, 0.8333, 0.0682], ["C", 0.6667, 1.0, 0.0682], ["C", 0.8333, 0.3333, 0.0682], ["C", 0.0, 0.6667, 0.0682], ["C", 0.0, 0.1667, 0.0682], ["Si", 0.1667, 0.5, 0.1093], ["Si", 0.3333, 0.8333, 0.1093], ["Si", 0.1667, 1.0, 0.1093], ["Si", 0.3333, 0.3333, 0.1093], ["Si", 0.5, 0.6667, 0.1093], ["Si", 0.5, 0.1667, 0.1093], ["Si", 0.6667, 0.5, 0.1093], ["Si", 0.8333, 0.8333, 0.1093], ["Si", 0.6667, 1.0, 0.1093], ["Si", 0.8333, 0.3333, 0.1093], ["Si", 0.0, 0.6667, 0.1093], ["Si", 0.0, 0.1667, 0.1093], ["C", 0.1667, 0.6667, 0.123], ["C", 0.3333, 0.0, 0.123], ["C", 0.1667, 0.1667, 0.123], ["C", 0.3333, 0.5, 0.123], ["C", 0.5, 0.8333, 0.123], ["C", 0.5, 0.3333, 0.123], ["C", 0.6667, 0.6667, 0.123], ["C", 0.8333, 0.0, 0.123], ["C", 0.6667, 0.1667, 0.123], ["C", 0.8333, 0.5, 0.123], ["C", 0.0, 0.8333, 0.123], ["C", 0.0, 0.3333, 0.123], ["Si", 0.1667, 0.6667, 0.1639], ["Si", 0.3333, 0.0, 0.1639], ["Si", 0.1667, 0.1667, 0.1639], ["Si", 0.3333, 0.5, 0.1639], ["Si", 0.5, 0.8333, 0.1639], ["Si", 0.5, 0.3333, 0.1639], ["Si", 0.6667, 0.6667, 0.1639], ["Si", 0.8333, 0.0, 0.1639], ["Si", 0.6667, 0.1667, 0.1639], ["Si", 0.8333, 0.5, 0.1639], ["Si", 0.0, 0.8333, 0.1639], ["Si", 0.0, 0.3333, 0.1639], ["C", 1.0, 0.5, 0.1774], ["C", 0.1667, 0.8333, 0.1774], ["C", 0.0, 0.0, 0.1774], ["C", 0.1667, 0.3333, 0.1774], ["C", 0.3333, 0.6667, 0.1774], ["C", 0.3333, 0.1667, 0.1774], ["C", 0.5, 0.5, 0.1774], ["C", 0.6667, 0.8333, 0.1774], ["C", 0.5, 1.0, 0.1774], ["C", 0.6667, 0.3333, 0.1774], ["C", 0.8333, 0.6667, 0.1774], ["C", 0.8333, 0.1667, 0.1774], ["Si", 1.0, 0.5, 0.2185], ["Si", 0.1667, 0.8333, 0.2185], ["Si", 0.0, 0.0, 0.2185], ["Si", 0.1667, 0.3333, 0.2185], ["Si", 0.3333, 0.6667, 0.2185], ["Si", 0.3333, 0.1667, 0.2185], ["Si", 0.5, 0.5, 0.2185], ["Si", 0.6667, 0.8333, 0.2185], ["Si", 0.5, 1.0, 0.2185], ["Si", 0.6667, 0.3333, 0.2185], ["Si", 0.8333, 0.6667, 0.2185], ["Si", 0.8333, 0.1667, 0.2185], ["C", 0.1667, 0.6667, 0.2322], ["C", 0.3333, 0.0, 0.2322], ["C", 0.1667, 0.1667, 0.2322], ["C", 0.3333, 0.5, 0.2322], ["C", 0.5, 0.8333, 0.2322], ["C", 0.5, 0.3333, 0.2322], ["C", 0.6667, 0.6667, 0.2322], ["C", 0.8333, 0.0, 0.2322], ["C", 0.6667, 0.1667, 0.2322], ["C", 0.8333, 0.5, 0.2322], ["C", 0.0, 0.8333, 0.2322], ["C", 0.0, 0.3333, 0.2322], ["H", 0.1667, 0.6667, 0.2554], ["H", 0.3333, 0.0, 0.2554], ["H", 0.1667, 0.1667, 0.2554], ["H", 0.3333, 0.5, 0.2554], ["H", 0.5, 0.8333, 0.2554], ["H", 0.5, 0.3333, 0.2554], ["H", 0.6667, 0.6667, 0.2554], ["H", 0.8333, 0.0, 0.2554], ["H", 0.6667, 0.1667, 0.2554], ["H", 0.8333, 0.5, 0.2554], ["H", 0.0, 0.8333, 0.2554], ["H", 0.0, 0.3333, 0.2554], ["O", 0.9569, 0.6509, 0.6819], ["O", 0.4019, 0.97, 0.6964], ["Ta", 0.3743, 0.2089, 0.759], ["O", 0.368, 0.0068, 0.9078], ["O", 0.0884, 0.2299, 0.9066], ["O", 0.2129, 0.0491, 0.7421], ["Hf", 0.903, 0.4896, 0.7152], ["O", 0.8096, 0.9471, 0.9062], ["O", 0.4792, 0.29, 0.8621], ["O", 0.7571, 0.7617, 0.745], ["Ta", 0.794, 0.2823, 0.6575], ["Ta", 0.8795, 0.3585, 0.8272], ["O", 0.0381, 0.7317, 0.7976], ["O", 0.6724, 0.3578, 0.9643], ["Hf", 0.6838, 0.9825, 0.933], ["Hf", 0.163, 0.4857, 0.6606], ["O", 0.232, 0.6742, 0.6821], ["O", 0.6948, 0.3998, 0.9113], ["O", 0.7125, 0.3378, 0.6912], ["O", 0.2084, 0.3403, 0.68], ["O", 0.1913, 0.4438, 0.8466], ["Ta", 0.541, 0.3749, 0.8266], ["O", 0.0209, 0.0337, 0.9639], ["Hf", 0.9665, 0.2842, 0.7652], ["O", 0.3151, 0.6562, 0.7883], ["O", 0.4741, 0.9709, 0.63], ["Hf", 0.8208, 0.3372, 0.9363], ["O", 0.8862, 0.8585, 0.8036], ["O", 0.0458, 0.7114, 0.7343], ["O", 0.9724, 0.4766, 0.9645], ["Ta", 0.4755, 0.7994, 0.7573], ["O", 0.1867, 0.3272, 0.963], ["O", 0.1356, 0.8193, 0.6307], ["O", 0.6592, 0.8382, 0.9644], ["O", 0.746, 0.5069, 0.7379], ["O", 0.9573, 0.8391, 0.8584], ["O", 0.056, 0.4838, 0.7432], ["O", 0.6192, 0.8585, 0.7874], ["O", 0.6695, 0.8331, 0.6275], ["O", 0.524, 0.5351, 0.631], ["Ta", 0.6437, 0.6979, 0.6573], ["O", 0.8355, 0.2119, 0.7986], ["O", 0.7034, 0.5738, 0.8234], ["O", 0.4844, 0.8218, 0.9191], ["O", 0.1583, 0.324, 0.6284], ["O", 0.8401, 0.1788, 0.6288], ["Ta", 0.9049, 0.7046, 0.8272], ["O", 0.5328, 0.7588, 0.6772], ["O", 0.5075, 0.1694, 0.7453], ["O", 0.602, 0.954, 0.7346], ["O", 0.686, 0.0984, 0.6753], ["O", 0.0449, 0.4681, 0.7992], ["O", 0.1117, 0.9982, 0.9136], ["Hf", 0.207, 0.8934, 0.7166], ["Ta", 0.6139, 0.5682, 0.7301], ["O", 0.3697, 0.2747, 0.9179], ["O", 0.0003, 0.476, 0.6309], ["O", 0.6849, 0.3281, 0.6307], ["Hf", 0.4114, 0.8388, 0.6644], ["O", 0.0163, 0.0062, 0.6309], ["O", 0.8252, 0.6707, 0.9668], ["Hf", 0.1766, 0.1735, 0.6562], ["O", 0.8292, 0.821, 0.674], ["Hf", 0.4271, 0.6153, 0.9319], ["Ta", 0.2583, 0.4744, 0.8084], ["O", 0.928, 0.0801, 0.7575], ["O", 0.9297, 0.5528, 0.8422], ["O", 0.3102, 0.8297, 0.7508], ["O", 0.4413, 0.3906, 0.7432], ["O", 0.3216, 0.6568, 0.6312], ["Hf", 0.5018, 0.2153, 0.9013], ["O", 0.5016, 0.9973, 0.9646], ["O", 0.8287, 0.6823, 0.6295], ["O", 0.3129, 0.1503, 0.966], ["O", 0.476, 0.6481, 0.7392], ["O", 0.6067, 0.5593, 0.691], ["O", 0.3291, 0.1841, 0.6312], ["O", 0.8153, 0.2659, 0.7354], ["Ta", 0.0972, 0.3822, 0.8864], ["O", 0.4294, 0.4729, 0.8155], ["O", 0.4115, 0.2274, 0.7992], ["O", 0.6668, 0.1483, 0.9149], ["Hf", 0.3381, 0.8727, 0.9388], ["O", 0.1331, 0.9721, 0.6816], ["O", 0.172, 0.3231, 0.7821], ["Ta", 0.8047, 0.9013, 0.7734], ["Hf", 0.6291, 0.1374, 0.7143], ["O", 0.3299, 0.6791, 0.9641], ["O", 0.8728, 0.6977, 0.9127], ["Hf", 0.6886, 0.5522, 0.9363], ["O", 0.5062, 0.5183, 0.9636], ["O", 0.2717, 0.5269, 0.9032], ["O", 0.1745, 0.8338, 0.9644], ["O", 0.9782, 0.4288, 0.9068], ["O", 0.9679, 0.3887, 0.6821], ["O", 0.5889, 0.6227, 0.9114], ["O", 0.6833, 0.3177, 0.8236], ["Hf", 0.1268, 0.6569, 0.7701], ["Ta", 0.9856, 0.8008, 0.6586], ["O", 0.8161, 0.163, 0.962], ["Ta", 0.1863, 0.1735, 0.9387], ["Ta", 0.9335, 0.8743, 0.898], ["O", 0.9207, 0.2804, 0.8584]]}, "structure_after_r2scan": {"lattice_angstrom": [[9.228, 5.328, 0.0], [-9.228, 5.328, 0.0], [0.0, 0.0, 46.085]], "sites_fractional": [["Si", 0.0029, 0.5012, 0.595], ["Si", 0.1636, 0.8351, 0.5951], ["Si", 0.0029, 0.0042, 0.5941], ["Si", 0.1656, 0.3352, 0.5919], ["Si", 0.3332, 0.6668, 0.5946], ["Si", 0.336, 0.1719, 0.5951], ["Si", 0.5052, 0.5033, 0.5951], ["Si", 0.6638, 0.8326, 0.5944], ["Si", 0.4965, 0.997, 0.5949], ["Si", 0.6694, 0.3312, 0.5958], ["Si", 0.8341, 0.6714, 0.5947], ["Si", 0.8357, 0.1679, 0.5934], ["C", 0.1676, 0.6694, 0.5815], ["C", 0.3323, 0.0022, 0.5819], ["C", 0.1685, 0.1691, 0.5803], ["C", 0.3363, 0.5017, 0.5811], ["C", 0.4987, 0.8328, 0.5808], ["C", 0.5047, 0.3357, 0.5821], ["C", 0.668, 0.6689, 0.5805], ["C", 0.8332, 0.9997, 0.5816], ["C", 0.6659, 0.1649, 0.5814], ["C", 0.8342, 0.5017, 0.5828], ["C", 0.9996, 0.8359, 0.5806], ["C", 0.9993, 0.3347, 0.5796], ["Si", 0.1668, 0.6673, 0.5403], ["Si", 0.3329, 0.0003, 0.5405], ["Si", 0.167, 0.1666, 0.5397], ["Si", 0.3344, 0.5007, 0.54], ["Si", 0.4994, 0.8329, 0.54], ["Si", 0.5012, 0.3337, 0.5405], ["Si", 0.6668, 0.667, 0.5399], ["Si", 0.8332, 0.9995, 0.5401], ["Si", 0.6662, 0.1662, 0.5402], ["Si", 0.8332, 0.5001, 0.5407], ["Si", 0.9998, 0.8337, 0.54], ["Si", 0.9995, 0.3336, 0.5394], ["C", 0.1667, 0.5, 0.5265], ["C", 0.3333, 0.8333, 0.5265], ["C", 0.1667, 1.0, 0.5265], ["C", 0.3333, 0.3333, 0.5265], ["C", 0.5, 0.6667, 0.5265], ["C", 0.5, 0.1667, 0.5265], ["C", 0.6667, 0.5, 0.5265], ["C", 0.8333, 0.8333, 0.5265], ["C", 0.6667, 1.0, 0.5265], ["C", 0.8333, 0.3333, 0.5265], ["C", 0.0, 0.6667, 0.5265], ["C", 0.0, 0.1667, 0.5265], ["Si", 0.1667, 0.5, 0.4854], ["Si", 0.3333, 0.8333, 0.4854], ["Si", 0.1667, 1.0, 0.4854], ["Si", 0.3333, 0.3333, 0.4854], ["Si", 0.5, 0.6667, 0.4854], ["Si", 0.5, 0.1667, 0.4854], ["Si", 0.6667, 0.5, 0.4854], ["Si", 0.8333, 0.8333, 0.4854], ["Si", 0.6667, 1.0, 0.4854], ["Si", 0.8333, 0.3333, 0.4854], ["Si", 0.0, 0.6667, 0.4854], ["Si", 0.0, 0.1667, 0.4854], ["C", 0.1667, 0.6667, 0.4717], ["C", 0.3333, 0.0, 0.4717], ["C", 0.1667, 0.1667, 0.4717], ["C", 0.3333, 0.5, 0.4717], ["C", 0.5, 0.8333, 0.4717], ["C", 0.5, 0.3333, 0.4717], ["C", 0.6667, 0.6667, 0.4717], ["C", 0.8333, 0.0, 0.4717], ["C", 0.6667, 0.1667, 0.4717], ["C", 0.8333, 0.5, 0.4717], ["C", 0.0, 0.8333, 0.4717], ["C", 0.0, 0.3333, 0.4717], ["Si", 0.1667, 0.6667, 0.4307], ["Si", 0.3333, 0.0, 0.4307], ["Si", 0.1667, 0.1667, 0.4307], ["Si", 0.3333, 0.5, 0.4307], ["Si", 0.5, 0.8333, 0.4307], ["Si", 0.5, 0.3333, 0.4307], ["Si", 0.6667, 0.6667, 0.4307], ["Si", 0.8333, 0.0, 0.4307], ["Si", 0.6667, 0.1667, 0.4307], ["Si", 0.8333, 0.5, 0.4307], ["Si", 0.0, 0.8333, 0.4307], ["Si", 0.0, 0.3333, 0.4307], ["C", 1.0, 0.5, 0.4172], ["C", 0.1667, 0.8333, 0.4172], ["C", 0.0, 0.0, 0.4172], ["C", 0.1667, 0.3333, 0.4172], ["C", 0.3333, 0.6667, 0.4172], ["C", 0.3333, 0.1667, 0.4172], ["C", 0.5, 0.5, 0.4172], ["C", 0.6667, 0.8333, 0.4172], ["C", 0.5, 1.0, 0.4172], ["C", 0.6667, 0.3333, 0.4172], ["C", 0.8333, 0.6667, 0.4172], ["C", 0.8333, 0.1667, 0.4172], ["Si", 1.0, 0.5, 0.3761], ["Si", 0.1667, 0.8333, 0.3761], ["Si", 0.0, 0.0, 0.3761], ["Si", 0.1667, 0.3333, 0.3761], ["Si", 0.3333, 0.6667, 0.3761], ["Si", 0.3333, 0.1667, 0.3761], ["Si", 0.5, 0.5, 0.3761], ["Si", 0.6667, 0.8333, 0.3761], ["Si", 0.5, 1.0, 0.3761], ["Si", 0.6667, 0.3333, 0.3761], ["Si", 0.8333, 0.6667, 0.3761], ["Si", 0.8333, 0.1667, 0.3761], ["C", 0.1667, 0.6667, 0.3624], ["C", 0.3333, 0.0, 0.3624], ["C", 0.1667, 0.1667, 0.3624], ["C", 0.3333, 0.5, 0.3624], ["C", 0.5, 0.8333, 0.3624], ["C", 0.5, 0.3333, 0.3624], ["C", 0.6667, 0.6667, 0.3624], ["C", 0.8333, 0.0, 0.3624], ["C", 0.6667, 0.1667, 0.3624], ["C", 0.8333, 0.5, 0.3624], ["C", 0.0, 0.8333, 0.3624], ["C", 0.0, 0.3333, 0.3624], ["H", 0.1667, 0.6667, 0.3392], ["H", 0.3333, 0.0, 0.3392], ["H", 0.1667, 0.1667, 0.3392], ["H", 0.3333, 0.5, 0.3392], ["H", 0.5, 0.8333, 0.3392], ["H", 0.5, 0.3333, 0.3392], ["H", 0.6667, 0.6667, 0.3392], ["H", 0.8333, 0.0, 0.3392], ["H", 0.6667, 0.1667, 0.3392], ["H", 0.8333, 0.5, 0.3392], ["H", 0.0, 0.8333, 0.3392], ["H", 0.0, 0.3333, 0.3392], ["Si", 0.9941, 0.4938, 0.9991], ["Si", 0.1644, 0.8297, 0.0], ["Si", 0.0022, 0.0008, 0.9997], ["Si", 0.1694, 0.3287, 0.9987], ["Si", 0.3297, 0.665, 0.0003], ["Si", 0.3306, 0.1614, 0.0015], ["Si", 0.4996, 0.5006, 0.0002], ["Si", 0.6651, 0.8305, 0.0002], ["Si", 0.4996, 0.9981, 0.001], ["Si", 0.6666, 0.336, 0.0005], ["Si", 0.832, 0.6658, 0.0014], ["Si", 0.8316, 0.1627, 0.9988], ["C", 0.1621, 0.6618, 0.0132], ["C", 0.3329, 0.9965, 0.0142], ["C", 0.1667, 0.1652, 0.0146], ["C", 0.3319, 0.4988, 0.0128], ["C", 0.4984, 0.8311, 0.0139], ["C", 0.4981, 0.3323, 0.0132], ["C", 0.6646, 0.6655, 0.0144], ["C", 0.8329, 0.9983, 0.0128], ["C", 0.667, 0.1669, 0.0129], ["C", 0.8329, 0.4991, 0.0145], ["C", 0.0002, 0.8336, 0.0133], ["C", 0.0005, 0.3288, 0.012], ["Si", 0.1653, 0.6654, 0.0543], ["Si", 0.3331, 0.9991, 0.0548], ["Si", 0.1663, 0.1665, 0.0548], ["Si", 0.3328, 0.4996, 0.0543], ["Si", 0.4995, 0.8327, 0.0547], ["Si", 0.4998, 0.3335, 0.0545], ["Si", 0.6659, 0.6664, 0.0548], ["Si", 0.8335, 0.9999, 0.0542], ["Si", 0.667, 0.1669, 0.0544], ["Si", 0.8335, 0.4998, 0.0548], ["Si", 0.0004, 0.8337, 0.0544], ["Si", 0.0002, 0.3321, 0.0538], ["C", 0.1667, 0.5, 0.0682], ["C", 0.3333, 0.8333, 0.0682], ["C", 0.1667, 1.0, 0.0682], ["C", 0.3333, 0.3333, 0.0682], ["C", 0.5, 0.6667, 0.0682], ["C", 0.5, 0.1667, 0.0682], ["C", 0.6667, 0.5, 0.0682], ["C", 0.8333, 0.8333, 0.0682], ["C", 0.6667, 1.0, 0.0682], ["C", 0.8333, 0.3333, 0.0682], ["C", 0.0, 0.6667, 0.0682], ["C", 0.0, 0.1667, 0.0682], ["Si", 0.1667, 0.5, 0.1093], ["Si", 0.3333, 0.8333, 0.1093], ["Si", 0.1667, 1.0, 0.1093], ["Si", 0.3333, 0.3333, 0.1093], ["Si", 0.5, 0.6667, 0.1093], ["Si", 0.5, 0.1667, 0.1093], ["Si", 0.6667, 0.5, 0.1093], ["Si", 0.8333, 0.8333, 0.1093], ["Si", 0.6667, 1.0, 0.1093], ["Si", 0.8333, 0.3333, 0.1093], ["Si", 0.0, 0.6667, 0.1093], ["Si", 0.0, 0.1667, 0.1093], ["C", 0.1667, 0.6667, 0.123], ["C", 0.3333, 0.0, 0.123], ["C", 0.1667, 0.1667, 0.123], ["C", 0.3333, 0.5, 0.123], ["C", 0.5, 0.8333, 0.123], ["C", 0.5, 0.3333, 0.123], ["C", 0.6667, 0.6667, 0.123], ["C", 0.8333, 0.0, 0.123], ["C", 0.6667, 0.1667, 0.123], ["C", 0.8333, 0.5, 0.123], ["C", 0.0, 0.8333, 0.123], ["C", 0.0, 0.3333, 0.123], ["Si", 0.1667, 0.6667, 0.1639], ["Si", 0.3333, 0.0, 0.1639], ["Si", 0.1667, 0.1667, 0.1639], ["Si", 0.3333, 0.5, 0.1639], ["Si", 0.5, 0.8333, 0.1639], ["Si", 0.5, 0.3333, 0.1639], ["Si", 0.6667, 0.6667, 0.1639], ["Si", 0.8333, 0.0, 0.1639], ["Si", 0.6667, 0.1667, 0.1639], ["Si", 0.8333, 0.5, 0.1639], ["Si", 0.0, 0.8333, 0.1639], ["Si", 0.0, 0.3333, 0.1639], ["C", 1.0, 0.5, 0.1774], ["C", 0.1667, 0.8333, 0.1774], ["C", 0.0, 0.0, 0.1774], ["C", 0.1667, 0.3333, 0.1774], ["C", 0.3333, 0.6667, 0.1774], ["C", 0.3333, 0.1667, 0.1774], ["C", 0.5, 0.5, 0.1774], ["C", 0.6667, 0.8333, 0.1774], ["C", 0.5, 1.0, 0.1774], ["C", 0.6667, 0.3333, 0.1774], ["C", 0.8333, 0.6667, 0.1774], ["C", 0.8333, 0.1667, 0.1774], ["Si", 1.0, 0.5, 0.2185], ["Si", 0.1667, 0.8333, 0.2185], ["Si", 0.0, 0.0, 0.2185], ["Si", 0.1667, 0.3333, 0.2185], ["Si", 0.3333, 0.6667, 0.2185], ["Si", 0.3333, 0.1667, 0.2185], ["Si", 0.5, 0.5, 0.2185], ["Si", 0.6667, 0.8333, 0.2185], ["Si", 0.5, 1.0, 0.2185], ["Si", 0.6667, 0.3333, 0.2185], ["Si", 0.8333, 0.6667, 0.2185], ["Si", 0.8333, 0.1667, 0.2185], ["C", 0.1667, 0.6667, 0.2322], ["C", 0.3333, 0.0, 0.2322], ["C", 0.1667, 0.1667, 0.2322], ["C", 0.3333, 0.5, 0.2322], ["C", 0.5, 0.8333, 0.2322], ["C", 0.5, 0.3333, 0.2322], ["C", 0.6667, 0.6667, 0.2322], ["C", 0.8333, 0.0, 0.2322], ["C", 0.6667, 0.1667, 0.2322], ["C", 0.8333, 0.5, 0.2322], ["C", 0.0, 0.8333, 0.2322], ["C", 0.0, 0.3333, 0.2322], ["H", 0.1667, 0.6667, 0.2554], ["H", 0.3333, 0.0, 0.2554], ["H", 0.1667, 0.1667, 0.2554], ["H", 0.3333, 0.5, 0.2554], ["H", 0.5, 0.8333, 0.2554], ["H", 0.5, 0.3333, 0.2554], ["H", 0.6667, 0.6667, 0.2554], ["H", 0.8333, 0.0, 0.2554], ["H", 0.6667, 0.1667, 0.2554], ["H", 0.8333, 0.5, 0.2554], ["H", 0.0, 0.8333, 0.2554], ["H", 0.0, 0.3333, 0.2554], ["O", 0.0373, 0.7371, 0.6858], ["O", 0.4175, 0.9334, 0.697], ["Ta", 0.3795, 0.132, 0.755], ["O", 0.3648, 0.9871, 0.9078], ["O", 0.0773, 0.2125, 0.9098], ["O", 0.2278, 0.9631, 0.7399], ["Hf", 0.89, 0.398, 0.7213], ["O", 0.8062, 0.9222, 0.9045], ["O", 0.4838, 0.243, 0.8598], ["O", 0.7516, 0.6886, 0.7422], ["Ta", 0.7648, 0.2406, 0.6585], ["Ta", 0.8762, 0.2981, 0.8278], ["O", 0.0523, 0.6764, 0.7989], ["O", 0.6711, 0.3497, 0.9647], ["Hf", 0.6879, 0.9683, 0.932], ["Hf", 0.1605, 0.4905, 0.6583], ["O", 0.2524, 0.6746, 0.6825], ["O", 0.6875, 0.3831, 0.9118], ["O", 0.691, 0.2622, 0.6965], ["O", 0.2098, 0.357, 0.6797], ["O", 0.1876, 0.3958, 0.8487], ["Ta", 0.5435, 0.3197, 0.8237], ["O", 0.0206, 0.0221, 0.9643], ["Hf", 0.9722, 0.2092, 0.7681], ["O", 0.3179, 0.5909, 0.789], ["O", 0.4857, 0.9801, 0.63], ["Hf", 0.8167, 0.3244, 0.9369], ["O", 0.8858, 0.7896, 0.7996], ["O", 0.0372, 0.6172, 0.7348], ["O", 0.969, 0.4687, 0.9643], ["Ta", 0.4732, 0.7145, 0.7564], ["O", 0.1892, 0.3175, 0.963], ["O", 0.1415, 0.835, 0.6303], ["O", 0.6615, 0.8326, 0.9647], ["O", 0.7394, 0.4366, 0.7404], ["O", 0.9517, 0.7866, 0.8571], ["O", 0.0571, 0.4042, 0.7461], ["O", 0.6157, 0.7793, 0.7865], ["O", 0.6456, 0.819, 0.6301], ["O", 0.5277, 0.5216, 0.6305], ["Ta", 0.6541, 0.6759, 0.6576], ["O", 0.8427, 0.1429, 0.8012], ["O", 0.7089, 0.5162, 0.8203], ["O", 0.4872, 0.8093, 0.9197], ["O", 0.1593, 0.3362, 0.6273], ["O", 0.8429, 0.1757, 0.6291], ["Ta", 0.9091, 0.6506, 0.8266], ["O", 0.53, 0.7132, 0.6792], ["O", 0.525, 0.0952, 0.7498], ["O", 0.6068, 0.8724, 0.7344], ["O", 0.6741, 0.0406, 0.6736], ["O", 0.0444, 0.4072, 0.8008], ["O", 0.1034, 0.9814, 0.9125], ["Hf", 0.2047, 0.7915, 0.7124], ["Ta", 0.6119, 0.4941, 0.7264], ["O", 0.3621, 0.253, 0.9162], ["O", 0.0133, 0.4934, 0.63], ["O", 0.6806, 0.3138, 0.6322], ["Hf", 0.4558, 0.8357, 0.6611], ["O", 0.0196, 0.0182, 0.6301], ["O", 0.8208, 0.6623, 0.9669], ["Hf", 0.1892, 0.1963, 0.6548], ["O", 0.8302, 0.8182, 0.6752], ["Hf", 0.4245, 0.6017, 0.9321], ["Ta", 0.2569, 0.4144, 0.8111], ["O", 0.931, 0.0117, 0.756], ["O", 0.9255, 0.4935, 0.8419], ["O", 0.3089, 0.7405, 0.7479], ["O", 0.4413, 0.2991, 0.7327], ["O", 0.329, 0.6609, 0.6308], ["Hf", 0.4992, 0.194, 0.9015], ["O", 0.4989, 0.9907, 0.9648], ["O", 0.8344, 0.693, 0.6305], ["O", 0.316, 0.1457, 0.9662], ["O", 0.4698, 0.5565, 0.7399], ["O", 0.6378, 0.5252, 0.6875], ["O", 0.3367, 0.1921, 0.6303], ["O", 0.8179, 0.1916, 0.7369], ["Ta", 0.0912, 0.3613, 0.8881], ["O", 0.43, 0.4201, 0.8181], ["O", 0.4146, 0.1831, 0.7951], ["O", 0.6651, 0.1324, 0.9152], ["Hf", 0.338, 0.8588, 0.9399], ["O", 0.1362, 0.0218, 0.6789], ["O", 0.1713, 0.2562, 0.7863], ["Ta", 0.8004, 0.8297, 0.7701], ["Hf", 0.6233, 0.0561, 0.716], ["O", 0.3294, 0.6706, 0.9643], ["O", 0.8712, 0.6813, 0.9135], ["Hf", 0.6849, 0.5381, 0.937], ["O", 0.5048, 0.5103, 0.964], ["O", 0.2638, 0.5113, 0.9042], ["O", 0.1764, 0.83, 0.9647], ["O", 0.9681, 0.4111, 0.9058], ["O", 0.9482, 0.3732, 0.6796], ["O", 0.5836, 0.6057, 0.9115], ["O", 0.6833, 0.257, 0.8211], ["Hf", 0.1278, 0.5877, 0.7713], ["Ta", 0.0102, 0.849, 0.6588], ["O", 0.8155, 0.1534, 0.9621], ["Ta", 0.1834, 0.1571, 0.9392], ["Ta", 0.9304, 0.8503, 0.8958], ["O", 0.912, 0.2319, 0.8612]]}, "definitions": "The barrier for holes is the channel's valence edge less the insulator's, and that for electrons is the insulator's conduction edge less the channel's. By our own rule, the glass's valence edge passes over one filled level for every 20 anions, which in oxides usually puts it 0.2 to 0.7 eV under the highest, and with nitrogen can put it further. Its conduction edge passes over up to as many empty levels that are spread over fewer than ten atoms.", "notes_on_the_results": {"known_limit": "Against 12 measured cases on GaN and SiC, ten of this method's conduction edges were within about 0.8 eV, as often high as low. MgO's was about 3 eV too low, and that of an oxide of Al and Ti 1.5 eV too high. So a change in the barrier for electrons between insulators was no better than predicting none. "}, "run_times": ["r²SCAN and HSE06 on the channel's crystal (8 atoms): 8 s on 16 vCPUs (Intel Xeon).", "melt, quench and vibrations of the glass with PET-MAD, 6 runs (104 atoms): 1,534 to 1,599 s each on 4 vCPUs (AMD EPYC).", "r²SCAN relaxation of the glass in the DFT code, 6 runs (104 atoms): 231 to 659 s each on 16 vCPUs (AMD EPYC, Intel Xeon).", "levels of the glass in the DFT code, once with HSE06 and twice with dielectric-dependent PBE0, 6 runs (104 atoms): 315 to 992 s each on 16 vCPUs (AMD EPYC, Intel Xeon).", "melt and quench of the insulator on the channel with PET-MAD, 10 runs (271 atoms): 1,010 to 1,576 s each on 16 vCPUs (AMD EPYC).", "r²SCAN relaxation of the stack in the DFT code, 10 runs (367 atoms): 183 to 629 s each on 16 vCPUs (AMD EPYC, Intel Xeon)."]}